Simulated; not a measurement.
{"formula": "BAs", "space_group": "F-43m", "property": "core-level binding energy in X-ray photoemission", "of": {"line": "As 3d5/2"}, "method": {"name": "HSE06 without the valence electrons' spin–orbit coupling, with a core electron taken out of one atom in a supercell of 54 atoms, and the valence electrons relaxed (ΔSCF)", "program": "dft", "known_error": "In our tests without moments, this calculation in HSE06 put 15 measured lines of elements past Ti too low by 0.4 to 2.8 eV, so only differences between one element's crystals should be set against measurements."}, "notes": ["The hole leaves the supercell charged. The DFT code adds 0.25 eV for its periodic images, with the electrons' permittivity of 9.3 that it gives in r²SCAN.", "Counted from the valence band's top, an energy tells as much of that top as of the atom's charge, and a spectrum that is counted from the Fermi level would lie higher.", "The energies are the calculation's own, with no measured line to set their scale. In the supercell, the DFT code's search for a lower state of the electrons was off. Satellites, vibrations and surfaces are left out.", "The remaining notes are on the crystal's structure and ground state.", "The gap in r²SCAN is typically 20 to 30% too narrow, by our tests."], "structure": {"cell": {"a": 4.784}, "sites": [["B", "4a", 0, 0, 0], ["As", "4c", 0.25, 0.25, 0.25]], "relaxed_in": "r²SCAN", "starting_structure": "a measured one from the Crystallography Open Database"}, "values": {"binding_energy_from_the_valence_band_top_eV": 41.18, "counted_from": "the valence band's top"}, "ground_state": {"method": "r²SCAN", "program": "dft", "energy_above_hull_meV_per_atom": 19, "magnetic_order": "none"}, "notes_on_the_results": {"notes": ["The same calculation in plain r²SCAN gives 42.36 eV. Part of that difference is the core's own, and alike in all of the element's crystals."]}, "run_times": {"this_property": ["HSE06 single point (2 atoms, 6×6×6 k-mesh): 5 s on 16 vCPUs (AMD EPYC).", "r²SCAN DFPT permittivity and Born charges with their ground state (2 atoms, 9×9×9 k-mesh, 9×9×9 k-mesh for the density and further k-points of its own for the field's response): 6 s on 4 vCPUs (AMD EPYC).", "pydefect, image-charge correction: 1 s on 4 vCPUs (AMD EPYC).", "HSE06 ΔSCF core-level binding energy from a ground state and a spin-polarised core-hole run (54 atoms, 2×2×2 k-mesh): 6.6 min on 16 vCPUs (AMD EPYC).", "r²SCAN single point (2 atoms, 6×6×6 k-mesh): 3 s on 4 vCPUs (AMD EPYC).", "r²SCAN ΔSCF core-level binding energy from a ground state and a spin-polarised core-hole run (54 atoms, 2×2×2 k-mesh): 18 s on 16 vCPUs (AMD EPYC).", "Together these used 1.9 vCPU-hours."]}}